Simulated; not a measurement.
{"formula": "Rb2Pt(OH)6", "space_group": "P-3", "property": "effective masses", "method": {"name": "r²SCAN+rVV10 without spin–orbit coupling or phonons, as the bare bands' conductivity masses, averaged over each edge's carriers at 300 K", "program": "The DFT code and BoltzTraP2 26.3.1"}, "notes": ["A carrier's mass is the harmonic mean over directions.", "The distance to the next band is the least at one k-point, among the states within 0.1 eV of the edge.", "Coordinates of k are in the reciprocal axes of the conventional cell.", "The remaining notes are on the crystal's structure and ground state.", "In our tests on compounds of Rh, Ir, Pd, Pt or Au with oxygen or a halogen, the gap in r²SCAN+rVV10 was typically 30 to 50% narrower than HSE06's, which may itself be too wide."], "caution": "Some of these results are doubtful; see the notes after them.", "values": {"electron_mass_mₑ": 3.9, "electron_masses_by_direction_mₑ": {"in the ab plane": 3.1, "along c": 8.7}, "electron_density_of_states_mass_mₑ": 9.7, "effective_density_of_conduction_states_at_300_K_per_cm3": 7.6e+20, "conduction_bottom_at": "L", "distance_to_the_next_conduction_band_eV": 0.0, "hole_mass_mₑ": 5.1, "hole_masses_by_direction_mₑ": {"in the ab plane": 27, "along c": 1.9}, "hole_density_of_states_mass_mₑ": 11, "effective_density_of_valence_states_at_300_K_per_cm3": 9.3e+20, "valence_top_at": "near k = (0.67, −0.33, 0.49)", "distance_to_the_next_valence_band_eV": 0.09}, "structure": {"cell": {"a": 6.46, "c": 4.535}, "sites": [["Rb", "2d", "1/3", "2/3", 0.1819], ["Pt", "1a", 0, 0, 0], ["O", "6g", 0.101, 0.2947, 0.7487], ["H", "6g", 0.0825, 0.8006, 0.5942]], "relaxed_in": "r²SCAN+rVV10", "starting_structure": "a calculated one, made by putting other elements into a structure from the Materials Project or the Crystallography Open Database and relaxing it with the learned potential PET-OMat"}, "ground_state": {"method": "r²SCAN+rVV10", "program": "dft", "energy_above_hull_meV_per_atom": 6, "magnetic_order": "none"}, "notes_on_the_results": {"notes": ["The valence band comes within 0.02 eV of its top at L too.", "The remaining notes are on the crystal's structure and ground state.", "The crystal lies 6 meV per atom above another structure of this formula, one built by analogy with a form of K₂PtO₆H₆, in space group R-3."], "on_the_method": {"known_error": "We have no test on bands as narrow as its electrons' and holes', whose masses depend strongly on the functional, and whose real carriers often hop as small polarons."}}, "run_times": {"this_property": ["r²SCAN+rVV10 single point with band energies, 5 runs (15 atoms, 48 k-points): from 5 s (bands at 58 k-points) to 15 s (bands at 320 k-points) on 16 vCPUs, summing to 53 s.", "r²SCAN+rVV10 single point with band energies, 2 runs (15 atoms, 48 k-points): 8 s (bands at 18 k-points) and 8 s (bands at 1 k-point) on 4 vCPUs (Intel Xeon).", "BoltzTraP2, band interpolation and Boltzmann transport (15 atoms, 5 bands, 581 irreducible k-points): 24 s on 4 vCPUs (AMD EPYC).", "Together these used 17 vCPU-minutes."]}}